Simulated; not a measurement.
{"formula": "Zr6O2N", "space_group": "Pnnm", "property": "Bader charges", "method": {"name": "r²SCAN, with Bader's analysis of the density", "program": "our DFT code", "known_error": "In our tests on over 100 crystals, our DFT code's and VASP's mean charges of an element differed by 0.01 e in the median, and by about 0.3 e at most, in perchlorates, where our DFT code's match a calculation with all the electrons."}, "notes": ["A Bader charge is not an oxidation state: in a salt it's usually smaller, and in an alloy it also counts how the atoms share the space.", "Our own script averages the atoms' charges, and gives any maximum of the density on a bond between two like atoms of a non-metal or metalloid to those atoms.", "Electrons between the atoms, as in an electride, count as an atom's unless the density has a maximum there."], "values": {"mean_charges_e": {"Zr": 0.86, "O": -1.49, "N": -1.93}, "mean_basin_volumes_Å3": {"Zr": 18.2, "O": 10.8, "N": 12.2}, "electrons_outside_the_atoms_per_formula_unit": 0.24}, "structure": {"cell": {"a": 5.187, "b": 5.664, "c": 9.808}, "sites": [["Zr", "4g", 0.2556, 0.1751, 0], ["Zr", "8h", 0.2484, 0.6602, 0.168], ["O", "4e", 0, 0, 0.161], ["N", "2c", 0, 0.5, 0]], "relaxed_in": "r²SCAN", "starting_structure": "a calculated one from the Alexandria database"}, "ground_state": {"method": "r²SCAN", "program": "our DFT code", "energy_above_hull_meV_per_atom": 20, "magnetic_order": "none"}, "notes_on_the_results": {"notes": ["The density has maxima away from the nuclei, whose 0.24 electrons per formula unit belong to no atom."]}, "run_times": {"this_property": ["Our DFT code, r²SCAN single point with Bader charges (18 atoms, 320 k-points): 31 s on 16 vCPUs (Intel Xeon)."]}}